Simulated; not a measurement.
{"formula": "Na2PtS3", "space_group": "C2/m", "property": "band gap", "method": {"name": "HSE06, without phonons or spin–orbit coupling, but for the values that name the coupling", "program": "dft", "known_error": "In our tests on nine compounds of Pd, Pt or Ir without moments, none an oxide, fluoride or chloride, HSE06 missed the measured gap by 0.3 eV on average, either way."}, "notes": ["HSE06's band edges were sought on its k-mesh, at points where the ground state's bands lie at or near their edges, and where its own levels pointed to a narrower gap. So a place that symmetry doesn't fix is usually taken from those bands, and is only rough.", "The change that spin–orbit coupling makes to the gap is from HSE06 made self-consistent with it.", "Coordinates of k are in the reciprocal axes of the conventional cell."], "values": {"band_gap_eV": 2.02, "gap_type": "indirect", "valence_top_at": "near k = (0, 0.5, 0)", "conduction_bottom_at": "near k = (0.14, 1, 0.38)", "least_direct_gap_eV": 2.31, "least_direct_gap_at": "zone-boundary point k = (0.5, 0.5, 0)", "band_gap_with_spin_orbit_eV": 2.07, "least_direct_gap_with_spin_orbit_eV": 2.33}, "structure": {"cell": {"a": 6.408, "b": 11.11, "c": 6.815, "beta": 108.61}, "sites": [["Na", "2a", 0, 0, 0], ["Na", "2d", 0, 0.5, 0.5], ["Na", "4g", 0, 0.3441, 0], ["Pt", "4h", 0, 0.1671, 0.5], ["S", "4i", 0.1998, 0, 0.7039], ["S", "8j", 0.2456, 0.1858, 0.2955]], "relaxed_in": "r²SCAN", "starting_structure": "a calculated one from the Open Quantum Materials Database"}, "ground_state": {"method": "r²SCAN", "program": "dft", "energy_above_hull_meV_per_atom": 0, "band_gap_eV": 1.3, "band_gap_with_spin_orbit_eV": 1.33, "magnetic_order": "none"}, "run_times": {"this_property": ["HSE06 single point with band energies, 2 runs (12 atoms): 12 s (3×3×3 k-mesh, bands at 4 k-points) and 27 s (80 k-points, bands at 6 k-points) on 16 vCPUs (Intel Xeon).", "HSE06+SOC single point with band energies (12 atoms, 3×3×3 k-mesh, bands at 4 k-points): 80 s on 16 vCPUs (Intel Xeon).", "Together these used 32 vCPU-minutes."]}}